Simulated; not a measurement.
{"formula": "Sc2PtSi3", "space_group": "Fmmm", "property": "orbital make-up of the electronic states", "method": {"name": "r²SCAN, with Löwdin's projections of the states", "program": "our DFT code", "known_error": "In our tests on 61 crystals, our DFT code and VASP agreed within 0.05 eV on a centre and 1 point on a share nine times in ten, but another choice of orbitals often changes a share by 10 to 60% of itself, and typically moves a centre by 0.1 eV, or by 0.3 for an early metal's d and 0.7 for a metal's p."}, "notes": ["Our DFT code projects the states on free atoms' orbitals, made orthogonal by Löwdin's method, and our own script averages over energy, so counts and shares are approximate.", "A shell's centre is the mean energy of the middle 80% of its filled states, over all its element's atoms, and its marks are the means around their 10% and 90% points. Its count includes its share of the bonds, so a formally empty shell has one too.", "Energies are from the Fermi level, and states are counted down to −12 eV, or −17 for Sc 3d and Si 3p. A shell may have gaps between its marks, so its centre is a mean and needn't be a level. Weight in a distant band can pull a mark far out, and the centre too.", "Densities of states are of both spins, and are converged to about 5%, except beside narrow peaks and in dips. Those at the Fermi level are averaged over about 0.1 eV, so beside a steep edge they take in its tail.", "The rest of the states lies in shells that aren't named, such as most elements' outer s, or in no orbital, as between the atoms. Most metals' empty p shells aren't projected on, so their neighbours' counts and shares take in part of that weight.", "The d shell of Sc is wide enough to take in part of the neighbours' states, so its weight in the filled states and at the Fermi level can be too high.", "These states are calculated without spin–orbit coupling, which would split Pt 5d."], "values": {"filled_shells": {"Sc 3d": {"electrons_per_atom": 1.9, "centre_eV": -2.33, "lower_mark_eV": -6.8, "upper_mark_eV": -0.2}, "Pt 5d": {"electrons_per_atom": 9.0, "centre_eV": -4.49, "lower_mark_eV": -6.3, "upper_mark_eV": -2.4}, "Si 3p": {"electrons_per_atom": 3.1, "centre_eV": -4.11, "lower_mark_eV": -8.2, "upper_mark_eV": -1.3}}, "states_at_the_fermi_level_per_eV_per_atom": 0.47, "mean_states_per_eV_per_atom_in_ranges_from_the_fermi_level": {"−1.5 to 0 eV": 0.38, "−0.3 to 0 eV": 0.42, "0 to 0.3 eV": 0.4, "0 to 1.5 eV": 0.41}, "shares_at_the_fermi_level_percent": {"Sc 3d": 64, "Si 3p": 15, "Pt 5d": 7, "the rest": 14}, "states_at_the_fermi_level_per_eV_per_atom_of_its_element": {"Sc 3d": 0.89, "Pt 5d": 0.2, "Si 3p": 0.14}}, "structure": {"cell": {"a": 7.606, "b": 7.941, "c": 13.798}, "sites": [["Sc", "8f", 0.25, 0.25, 0.25], ["Sc", "8g", 0.2455, 0, 0], ["Pt", "8i", 0, 0, 0.3321], ["Si", "8i", 0, 0, 0.1648], ["Si", "16m", 0, 0.2498, 0.0827]], "relaxed_in": "r²SCAN", "starting_structure": "a calculated one from the Alexandria database"}, "ground_state": {"method": "r²SCAN", "program": "our DFT code", "energy_above_hull_meV_per_atom": 21, "magnetic_order": "none"}, "notes_on_the_results": {"notes": ["Within 1.5 eV of the Fermi level the density of states, per eV and atom and averaged over about 0.1 eV, is highest (0.76) at the upper end of that range. Within 1.5 eV of the Fermi level it is lowest (0.22) at −0.45 eV."]}, "run_times": {"this_property": ["Our DFT code, r²SCAN single point with density of states (12 atoms, 7×7×7 k-mesh, 13×13×13 k-mesh for the density of states): 28 s on 16 vCPUs (AMD EPYC)."]}}